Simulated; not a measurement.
{"formula": "LaMgCoAl2", "space_group": "P4/mmm", "property": "plasma frequency and Fermi velocity", "method": {"name": "r²SCAN", "program": "The DFT code and BoltzTraP2 26.3.1", "known_error": "In our tests on 28 metals, its plasma frequencies missed the measured ones by 13% in the median and were mostly too high, most of all in the magnets Fe and FeSn, at 1.7 and 2.6 times the measured."}, "notes": ["BoltzTraP2 interpolated the bands from 256 irreducible k-points. The sums over the Fermi surface are at 300 K, without spin–orbit coupling. The plasma frequency is Drude's, unscreened. All electrons are taken to have one mean free path λ, which isn't calculated. Correlations that make electrons heavier are left out.", "These are the figures of the magnetic order that is given, and can change much with that order.", "The remaining notes are on the crystal's structure and ground state.", "r²SCAN puts the magnetic metals Cr, Fe and Co too low in energy beside many of their compounds, so one that has been made can seem unstable, most of all where that element is among its competing phases."], "caution": "The crystal's structure or ground state is in some doubt; see the notes after the results.", "values": {"plasma_frequency_eV": 2.23, "rms_fermi_velocity_1e5_m_per_s": 4.62, "resistivity_times_mean_free_path_1e-16_ohm_m2": 47.7, "lowest_plasma_frequency_eV": 1.64, "highest_plasma_frequency_eV": 2.47, "resistivity_times_mean_free_path_along_best_axis_1e-16_ohm_m2": 37.4, "resistivity_times_mean_free_path_along_worst_axis_1e-16_ohm_m2": 105}, "structure": {"cell": {"a": 4.585, "c": 4.768}, "sites": [["La", "1a", 0, 0, 0], ["Mg", "1c", 0.5, 0.5, 0], ["Co", "1d", 0.5, 0.5, 0.5], ["Al", "2e", 0, 0.5, 0.5]], "relaxed_in": "r²SCAN", "starting_structure": "a calculated one from the Alexandria database"}, "ground_state": {"method": "r²SCAN", "program": "dft", "energy_above_hull_meV_per_atom": 109, "magnetic_order": "antiferromagnetic"}, "notes_on_the_results": {"notes": ["The plasma frequency is 2.47 eV in the ab plane and 1.64 along c, with a root mean square of 2.23. On their own k-mesh, these sums have 0.18 states per eV and atom at the Fermi level.", "The resistivity times λ is 37.4 × 10⁻¹⁶ Ω m² in the ab plane and 105 along c, with a harmonic mean of 47.7.", "The remaining notes are on the crystal's structure and ground state.", "Only some starts reach its moments, and DFT often gives such a metal moments that the real one lacks, so this one's may not be real."]}, "run_times": {"this_property": ["r²SCAN single point with band energies, 5 runs (10 atoms, 432 k-points, spin-polarised): from 13 s (bands at 108 k-points) to 50 s (bands at 320 k-points) on 16 vCPUs, summing to 2.0 min.", "BoltzTraP2, band interpolation and Boltzmann transport, 3 runs (10 atoms, 8 bands): from 4 s (256 irreducible k-points) to 5 s (108 irreducible k-points) on 4 vCPUs (Intel Xeon), summing to 14 s.", "Together these used 33 vCPU-minutes."]}}